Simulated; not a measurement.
{"formula": "KBaB5O9", "space_group": "P2_1/c", "property": "an insulator's gap by GW with its levels iterated, and r²SCAN's screening held", "method": {"name": "evGW₀, starting from the crystal as relaxed in r²SCAN", "program": "VASP 6.6.1; our DFT code", "as_run": ["evGW₀, by VASP on top of our DFT code's G₀W₀, on the structure that r²SCAN relaxed in our DFT code, without spin–orbit coupling or phonons. The levels in G are iterated, while the orbitals and the screening stay r²SCAN's."], "by_quantity": ["band gap, least direct gap: evGW₀"], "in_general": "The quasiparticle levels are put back into the Green's function until they reproduce themselves, while the orbitals and the screening stay r²SCAN's. That suits s and p semiconductors, and fails where r²SCAN's bands are poor. Spin–orbit coupling and phonons are left out. On nine simple solids it missed measured gaps, with phonons' effect removed, by 0.1 eV on average and 0.4 at worst. Our DFT code calculates the first step and VASP the further cycles. Our own scripts extrapolate the first step in plane waves and k-points, add the cycles' change, and interpolate onto denser bands."}, "notes": ["evGW₀, by VASP on top of our DFT code's G₀W₀, on the structure that r²SCAN relaxed in our DFT code, without spin–orbit coupling or phonons. The levels in G are iterated, while the orbitals and the screening stay r²SCAN's."], "structure": {"cell": {"a": 6.69, "b": 14.509, "c": 8.482, "beta": 104.49}, "sites": [["K", "4e", 0.0335, 0.0856, 0.3411], ["Ba", "4e", 0.4079, 0.7273, 0.4442], ["B", "4e", 0.0457, 0.1537, 0.8599], ["B", "4e", 0.0847, 0.2443, 0.6185], ["B", "4e", 0.2968, 0.5617, 0.729], ["B", "4e", 0.3313, 0.1155, 0.7288], ["B", "4e", 0.42, 0.548, 0.1739], ["O", "4e", 0.0078, 0.1848, 0.0156], ["O", "4e", 0.0147, 0.7305, 0.7604], ["O", "4e", 0.0912, 0.5744, 0.6964], ["O", "4e", 0.2456, 0.1891, 0.6038], ["O", "4e", 0.2595, 0.1299, 0.8733], ["O", "4e", 0.2828, 0.0256, 0.6529], ["O", "4e", 0.361, 0.6356, 0.1486], ["O", "4e", 0.3691, 0.0264, 0.2698], ["O", "4e", 0.4372, 0.6313, 0.7273]], "relaxed_in": "r²SCAN", "starting_structure": "a measured one from the Crystallography Open Database"}, "values": {"band_gap_by_evGW₀_in_eV": 8.56, "least_direct_gap_by_evGW₀_in_eV": 8.59}, "notes_on_the_results": {"notes": ["Band gap by evGW₀: 8.56 eV, indirect, from the zone-boundary point k = (0.5, 0, 0) to Γ. The least direct gap is 8.59 eV, at Γ. Other k-points, in another valley or along a flat band, lie so near an edge in energy that whether the gap is direct is too close to tell. Taken at face value, the valence band is about as high at a point near k = (0.25, 0, 0.25) as at the zone-boundary point k = (0.5, 0, 0). Here k is in the reciprocal axes of the conventional cell.", "Between the two edge states r²SCAN gives a gap of 5.63 eV, one step of GW from it gives 8.21 and evGW₀ gives 8.56.", "One step keeps only the share Z of the correction, 0.80 at the top and 0.88 at the bottom, and iterating the levels restores part of the rest.", "Convergence: the first step is our DFT code's, extrapolated in its k-mesh and basis, with a remainder that is fitted to higher cutoffs in small cells. What the cycles add to it is VASP's, on 3 k-points with the screening cut off at 100 eV. The numerical error is about ±0.13 eV, its largest part from the first step's extrapolations."], "on_the_method": {"caveats": ["The numerical error is about ±0.13 eV, its largest part from the first step's extrapolations."], "uncertainty_of_the_calculation": {"band gap": "0.13 eV"}}}, "run_times": {"this_calculation": ["Our DFT code, G₀W₀@r²SCAN quasiparticle energies with their ground state, 3 runs (64 atoms): from 65 s (2 k-points, 1,986 bands, 100 eV screening cutoff) to 2.6 min (2 k-points, 2,124 bands, 105 eV screening cutoff) on 16 vCPUs, summing to 4.9 min.", "Our DFT code, G₀W₀@r²SCAN quasiparticle energies with their ground state, 3 runs (64 atoms): from 2.6 min (8 k-points, 1,986 bands, 100 eV screening cutoff) to 21 min (2 k-points, 7,765 bands, 260 eV screening cutoff) on 60 vCPUs (Intel Xeon), summing to 28 min.", "Our DFT code, r²SCAN single point with band energies, 2 runs (64 atoms, 12 k-points): 9 s (bands at 2 k-points) and 19 s (bands at 1 k-point) on 16 vCPUs (AMD EPYC)."]}}